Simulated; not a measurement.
{"reaction": "InI3 + HF → InFI2 + HI", "what": "Exchange of I in indium triiodide with HF, in the gas", "about": "Each species is calculated as one uncharged molecule in vacuum, in its lowest form found, whatever its form in a real solid, liquid or vapour. Molecules are chosen to fill series, and some have never been made.", "series": ["Exchange of I in MI3 with HF, in the gas", "Exchange of X in InX3 with HF, in the gas", "Exchange of I in InI3 with a co-reactant, in the gas"], "method": {"program": "The DFT code, in Gaussian basis sets, with all electrons and scalar relativity (X2C).", "structures": "Shapes, conformers and spins were searched with the learned potential OrbMol-v2. The lowest few of each spin were then relaxed in PBE0-D3(BJ), which also gave the harmonic vibrations. That used x2c-TZVPPall on C and H, and the energies' basis on other atoms.", "energies": "Single points on those structures, each with a search for lower electronic states, in x2c-TZVPPall (quadruple zeta from K on) with added diffuse functions, and with no counterpoise correction. Open shells are unrestricted, and so is a singlet where that lowers it. Each species has the spin that is lowest in ωB97M-V, which is the main method. ωB97M(2) is a double hybrid.", "CCSD(T)": "On restricted Hartree–Fock orbitals, in x2c-TZVPPall, plus MP2's change on going to x2c-QZVPPall with added diffuse functions. Hf to Hg instead have cc-pwCVTZ-PP and cc-pwCVQZ-PP, with core potentials. The valence is correlated, with any shells just under it, and the rest is frozen. It isn't extrapolated to a complete basis.", "thermal_terms": "An ideal gas at 1 bar, of rigid rotors with PBE0-D3(BJ)'s unscaled harmonic vibrations. The entropy of modes under about 100 cm⁻¹ is damped by Grimme's formula. Only one conformer counts, so entropies and free energies of floppy molecules are rough. All the methods share these terms, and the spin–orbit shift.", "charges_and_bond_orders": "Intrinsic charges and spin populations come from the DFT code's own form of intrinsic atomic orbitals, and bond orders are Wiberg–Mayer indices in similar orbitals.", "spin_orbit_coupling": "Its shift is that of self-consistent two-component PBE0, in a triple-zeta basis with spin–orbit core potentials on heavy atoms. A light degenerate radical has its first-order lowering instead, and a free F, Cl or Br atom has its hydride's shift plus that lowering (an atom's from the DFT code's built-in PBE atom)."}, "check_against_measurements": "This reaction counts as unchecked, as the check had too few cases like it. On 30 measured exchange enthalpies (nearly all the mean, per ligand, of replacing all of a centre's halides, methyls or hydrides with HF or water), ωB97M-V is off by a mean of 5 kJ/mol (11%), and passes the marks that were set beforehand.", "check_of_the_search": "Of 139 random reactions that were searched again, with 2.5 times the effort and other random starts, 0 of 263 species and 2 of 32 saddles came out over 4 kJ/mol lower. The largest fall in a barrier was 41 kJ/mol (13%). The reaction enthalpies moved by a mean of 0.1 kJ/mol (0.04%). That leaves out 1 whose repeat hadn't ended.", "products_less_reactants": {"enthalpy_at_298_K_kJ_per_mol": {"ωB97M-V": 79.5, "PBE0-D3(BJ)": 90.4, "r²SCAN-D4": 76.0, "ωB97M(2)": 84.5, "CCSD(T)": 88.7}, "agreement": "The 5 values agree on its sign. They span 14 kJ/mol, or 18% of ωB97M-V's.", "its_parts_kJ_per_mol": {"ωB97M-V electronic energy": 87.1, "spin–orbit shift": 1.7, "PBE0-D3(BJ) zero-point energy": -7.8, "heating to 298 K": -1.6}, "PBE0-D3(BJ)_entropy_at_298_K_J_per_mol_K": 19, "ωB97M-V_Gibbs_energy_at_1_bar_kJ_per_mol": {"298 K": 74, "500 K": 69, "700 K": 64}, "D3(BJ)_dispersion's_part_of_PBE0's_value_kJ_per_mol": 5.7}, "barrier": {"path": "One step, in the reactant's spin, in which one molecule of the co-reactant binds to the centre, and passes a hydrogen to the leaving ligand's donor atom. No other mechanism was searched, and one may be faster. Any complex of the two reactants isn't calculated here. Where a Lewis acid meets a base such as NH3 or H2O, the barrier from their complex can be higher by 100 kJ/mol or more.", "search": "It's the lowest found in 16 tries with the learned potential OrbMol-v2, refined in ωB97M-V. It was followed downhill to both sides in ωB97M-V too.", "check_against_measurements": "This kind of step is unchecked, as the check had no such case. A check on 9 measured activation energies (of β-hydride elimination from alkyls of B, Al and Ga, and of the decay of SiH4, Si2H6 and GeH4) missed its marks, as only 5 gave a saddle in PBE0. With ωB97M-V added for such saddles, 9 of the same cases give one, and ωB97M-V is off by a mean of 10 kJ/mol (6.3%), and most on Si2H6, whose saddle lies under its products. Its changes between like molecules are 83% off, and too few are clear for a verdict.", "notes": ["PBE0-D3(BJ) gave no saddle here that could be followed down to both sides, so for this barrier the structures and vibrations of the saddle and the reactants are ωB97M-V's.", "In enthalpy the saddle lies below the separate products, so parting those takes more than this barrier."], "from_the_separate_reactants_to_the_saddle_without_tunnelling": {"enthalpy_at_298_K_kJ_per_mol": {"ωB97M-V": 44.7, "PBE0-D3(BJ)": 47.2, "r²SCAN-D4": 30.1, "ωB97M(2)": 48.5, "CCSD(T)": 52.8}, "agreement": "The 5 values agree on its sign. They span 23 kJ/mol, or 51% of ωB97M-V's.", "its_parts_kJ_per_mol": {"ωB97M-V electronic energy": 53.1, "spin–orbit shift": 2.1, "ωB97M-V zero-point energy": -6.4, "heating to 298 K": -4.1}, "ωB97M-V_entropy_at_298_K_J_per_mol_K": -128, "ωB97M-V_Gibbs_energy_at_1_bar_kJ_per_mol": {"298 K": 83, "500 K": 110, "700 K": 137}, "D3(BJ)_dispersion's_part_of_PBE0's_value_kJ_per_mol": -5.4}, "saddle_in_ωB97M-V_with_PBE0's_charges_and_orders": {"imaginary_wavenumber_cm⁻¹": 302, "breaking": [{"bond": "F–H", "length_Å": 1.578, "order": 0.14}, {"bond": "In–I", "length_Å": 3.019, "order": 0.42}], "forming": [{"bond": "I–H", "length_Å": 1.687, "order": 0.8}, {"bond": "In–F", "length_Å": 2.024, "order": 0.44}], "moving_hydrogen's_intrinsic_charge_e": 0.18, "centre's_intrinsic_charge_e": 0.72, "atoms_Å": "In 0.000 0.000 0.000; I -2.984 -0.454 0.038; I 0.739 0.673 2.422; I 0.601 1.174 -2.264; F -0.326 -1.987 -0.203; H -1.879 -1.717 -0.129"}}, "rates": {"method": "Transition-state theory for this one path, with no tunnelling or recrossing, for a free precursor molecule in 100 Pa of the co-reactant. It's capped where the step or its reverse would outrun the collisions of hard spheres 5 Å across. Where the two bind by over about 90 kJ/mol, most of the precursor can be held as their complex, and reacts more slowly than this. It's the forward rate alone, in the high-pressure limit, so a small molecule at a reactor's pressure can be far slower, and a surface far faster. The rates aren't checked against measurements, and an error of 10 kJ/mol changes one 8-fold at 300 °C. The methods share their entropies, whose error can be tenfold too, and isn't in the spread.", "200 °C": {"log10_of_the_rate_per_s": {"ωB97M-V": -1.7, "PBE0-D3(BJ)": -2.3, "r²SCAN-D4": -0.7, "ωB97M(2)": -2.1, "CCSD(T)": -2.6}, "spread_across_methods_in_powers_of_ten": 1.9, "in_ωB97M-V": {"set_by": "the saddle", "ΔH_kJ_per_mol": 45, "log10_of_the_prefactor_of_exp(−ΔH/RT)_per_s": 3.2}}, "300 °C": {"log10_of_the_rate_per_s": {"ωB97M-V": -0.8, "PBE0-D3(BJ)": -1.0, "r²SCAN-D4": 0.5, "ωB97M(2)": -1.2, "CCSD(T)": -1.6}, "spread_across_methods_in_powers_of_ten": 2.1, "in_ωB97M-V": {"set_by": "the saddle", "ΔH_kJ_per_mol": 45, "log10_of_the_prefactor_of_exp(−ΔH/RT)_per_s": 3.3}}, "400 °C": {"log10_of_the_rate_per_s": {"ωB97M-V": -0.2, "PBE0-D3(BJ)": -0.4, "r²SCAN-D4": 1.0, "ωB97M(2)": -0.5, "CCSD(T)": -0.8}, "spread_across_methods_in_powers_of_ten": 1.8, "in_ωB97M-V": {"set_by": "the saddle", "ΔH_kJ_per_mol": 45, "log10_of_the_prefactor_of_exp(−ΔH/RT)_per_s": 3.3}}}, "species": [{"species": "InI3", "name": "indium triiodide", "formula": "I3In", "spin": "singlet", "starts_relaxed": {"by the learned potential": 16, "by DFT, until clearly higher": 3}, "in_PBE0-D3(BJ)": {"bonds_to_the_centre": [{"ligand": "I", "count": 3, "distances_Å": {"In–I": 2.639}, "bond_order": 1.05, "relaxed_force_constant_N_per_m": 155, "ligand's_intrinsic_charge_e": -0.16}], "angles_degrees": {"I–In–I": [120]}, "centre's_charge_e": {"intrinsic": 0.48, "Bader": 1.14}, "dipole_moment_D": 0.01, "highest_filled_level_eV": -7.87, "orbital_gap_eV": 4.87, "zero_point_energy_kJ_per_mol": 4.6, "entropy_at_298_K_J_per_mol_K": 384, "strongest_harmonic_infrared_bands_[cm⁻¹,km/mol]": [[230, 76]], "atoms_Å": "In 0.000 0.000 0.000; I -2.512 -0.809 -0.041; I 1.373 -0.071 2.253; I 1.137 0.887 -2.210"}}, {"species": "HF", "name": "hydrogen fluoride", "formula": "HF", "smiles": "F", "spin": "singlet"}, {"species": "InFI2", "name": "fluorodiiodoindium", "formula": "FI2In", "spin": "singlet", "starts_relaxed": {"by the learned potential": 16, "by DFT, until clearly higher": 3}, "in_PBE0-D3(BJ)": {"bonds_to_the_centre": [{"ligand": "F", "count": 1, "distances_Å": {"In–F": 1.937}, "bond_order": 0.62, "relaxed_force_constant_N_per_m": 341, "ligand's_intrinsic_charge_e": -0.6}, {"ligand": "I", "count": 2, "distances_Å": {"In–I": 2.622}, "bond_order": 1.09, "relaxed_force_constant_N_per_m": 164, "ligand's_intrinsic_charge_e": -0.15}], "angles_degrees": {"F–In–I": [116], "I–In–I": [127]}, "centre's_charge_e": {"intrinsic": 0.89, "Bader": 1.43}, "dipole_moment_D": 1.89, "highest_filled_level_eV": -8.17, "orbital_gap_eV": 5.15, "zero_point_energy_kJ_per_mol": 7.6, "entropy_at_298_K_J_per_mol_K": 371, "strongest_harmonic_infrared_bands_[cm⁻¹,km/mol]": [[109, 21], [176, 2], [244, 48], [598, 94]], "atoms_Å": "In 0.000 0.000 0.000; F 0.334 1.138 -1.531; I 1.993 -0.305 1.676; I -2.393 -1.058 0.159"}}, {"species": "HI", "name": "hydrogen iodide", "formula": "HI", "smiles": "I", "spin": "singlet"}], "run_times": ["search over shapes, conformers and spins, with the learned potential OrbMol-v2, 4 runs (2 to 4 atoms): 10 to 17 s each on 4 vCPUs (AMD EPYC).", "PBE0-D3(BJ) relaxations and vibrations, in the DFT code, 4 runs (2 to 4 atoms): 4 to 679 s each on 4 vCPUs (AMD EPYC).", "single points in four functionals, with PBE0's charges and bond orders, in the DFT code, 6 runs (2 to 4 atoms): 6 to 177 s each on 4 vCPUs (AMD EPYC).", "PBE0 single points without and with spin–orbit coupling, in the DFT code, 7 runs (2 to 6 atoms): 3 to 16 s each on 4 vCPUs (AMD EPYC).", "CCSD(T) in a triple-zeta basis, and MP2 in a quadruple-zeta one, in the DFT code, 4 runs (4 to 6 atoms): 24 to 86 s each on 16 vCPUs (AMD EPYC).", "CCSD(T) in a triple-zeta basis, and MP2 in a quadruple-zeta one, in the DFT code, 3 runs (2 atoms): 3 s each on 4 vCPUs (AMD EPYC).", "search for the saddle point, with the learned potential OrbMol-v2 (6 atoms): 64 s on 4 vCPUs (AMD EPYC).", "PBE0-D3(BJ) saddle search and vibrations, in the DFT code (6 atoms): 417 s on 8 vCPUs (AMD EPYC).", "ωB97M-V saddle search, relaxations and vibrations, in the DFT code (6 atoms): 1,551 s on 8 vCPUs (AMD EPYC).", "single points in four functionals, with PBE0's charges and bond orders, in the DFT code (6 atoms): 106 s on 8 vCPUs (AMD EPYC)."]}